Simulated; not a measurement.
{"formula": "Rb2Sn2BiP", "space_group": "P3m1", "property": "electric field gradients and quadrupole couplings", "method": {"name": "r²SCAN+rVV10", "program": "dft", "known_error": "In our tests on 74 crystals, 83 quadrupole couplings of various elements lay typically 10% from the measured ones, and within 25% four times in five, though small ones can be far off."}, "notes": ["The gradients are for atoms at rest. Vzz is the tensor's principal value of largest size. A coupling is the size of eQVzz/h, for the isotope's tabulated quadrupole moment Q (Stone, IAEA, INDC(NDS)-0833, 2021, and for Bi arXiv:2503.19488). A site's number counts its element's sites in the structure's order. The gradients are calculated with harder PAW data than usual, which can change the gradients at elements other than Bi by about a tenth.", "Spin–orbit coupling is left out, which can move the gradients at and beside Sn and Bi. In our tests it moved some heavy elements' by next to nothing, and Bi's in Bi₂Se₃ by over half."], "caution": "The crystal's structure or ground state is in some doubt; see the notes after the results.", "structure": {"cell": {"a": 4.283, "c": 13.381}, "sites": [["Rb", "1a", 0, 0, 0], ["Rb", "1b", "1/3", "2/3", 0.4697], ["Sn", "1c", "2/3", "1/3", 0.2601], ["Sn", "1c", "2/3", "1/3", 0.7877], ["Bi", "1a", 0, 0, 0.672], ["P", "1b", "1/3", "2/3", 0.1734]], "relaxed_in": "r²SCAN+rVV10", "starting_structure": "a calculated one from the Open Quantum Materials Database"}, "values": {"sites": {"Rb1": {"Vzz_1e21_V_per_m2": -2.98, "asymmetry": 0.0, "isotope": "87Rb", "quadrupole_coupling_size_MHz": 9.63, "highest_NQR_line_MHz": 4.81}, "Rb2": {"Vzz_1e21_V_per_m2": -3.9, "asymmetry": 0.0, "isotope": "87Rb", "quadrupole_coupling_size_MHz": 12.6, "highest_NQR_line_MHz": 6.3}, "Sn1": {"Vzz_1e21_V_per_m2": -17.6, "asymmetry": 0.0}, "Sn2": {"Vzz_1e21_V_per_m2": -13.1, "asymmetry": 0.0}, "Bi": {"Vzz_1e21_V_per_m2": -12.1, "asymmetry": 0.0, "Vzz_axis": "along c", "isotope": "209Bi", "quadrupole_coupling_size_MHz": 124, "highest_NQR_line_MHz": 20.6}, "P": {"Vzz_1e21_V_per_m2": -6.23, "asymmetry": 0.0}}}, "ground_state": {"method": "r²SCAN+rVV10", "program": "dft", "energy_above_hull_meV_per_atom": 47, "magnetic_order": "none"}, "notes_on_the_results": {"notes": ["By Löwdin's projections, Bi's p orbital along the axis of Vzz holds 1.31 electrons, and the two across it 1.14 each on average. These counts move charge from anions to cations, so they compare only between sites with like neighbours, and to about 0.03 electron. In our tests an imbalance of under 0.2 electron followed the gradient poorly.", "At Rb1, Rb2, Sn1, Sn2 and P, a coarser mesh of k-points may change the gradient by up to a quarter, or by 0.04 × 10²¹ V/m² where it is small.", "The remaining notes are on the crystal's structure and ground state.", "The ground state's bands, in r²SCAN+rVV10, touch or overlap only slightly, and that functional can close a real gap."]}, "run_times": {"this_property": ["r²SCAN+rVV10 single point with electric field gradients, 2 runs (6 atoms, 800 eV cutoff): 61 s (900 k-points) and 1.9 min (2,166 k-points) on 16 vCPUs (Intel Xeon).", "r²SCAN+rVV10 single point (6 atoms, 576 k-points): 57 s on 4 vCPUs (Intel Xeon).", "Together these used 50 vCPU-minutes."]}}